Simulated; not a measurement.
{"material": "amorphous Ga₂₅As₂₄Ge₂₀Se₃₁", "family": "selector and phase-change alloys", "design": {"base": "Se", "second": "Ge", "second_percent": 20, "third": "Ga", "third_percent": 25, "fourth": "As", "fourth_percent": 24}, "nominal_atomic_percent": {"As": 24.0, "Ga": 25.0, "Ge": 20.0, "Se": 31.0}, "method": "One cell of this glass, which learned potentials quenched from the melt and DFT then relaxed. One cell's values scatter about the glass's. The melts were cooled under a load, which was chosen to bring six trial glasses near their measured densities. So fast a quench leaves more disorder than a real glass has, and the composition may really crystallise or unmix. VASP then calculated the cells in r²SCAN+rVV10 at one k-point, without spin. A cell counts as relaxed if no force is over 0.15 eV/Å. A learned potential proposes how the ions follow a strain or a field, and directions in which it slides are pinned. That can leave one cell's modulus a fifth too high. The moduli are Voigt's averages, an upper bound. Neighbours are counted within 0.4 Å of the sum of their covalent radii but not across four-membered rings, and their means are over the atoms. The mean bond length averages each kind of bond's median. The formation energy is from the elements' crystals and molecules, whose runs had their own cutoff and k-meshes, with no correction. The electrons' responses are plain r²SCAN's. The spectrum is of independent electrons on a finer mesh, with the empty bands raised by HSE06's shift. Tauc's line is fitted where α is 100,000 to 400,000 per cm. The index is at 1550 nm, from that spectrum alone. The index leaves out the defects' absorption, below the Tauc gap or under 0.25 eV in r²SCAN. A nearly gapless cell's index can be a fifth from the others'.", "check_against_measurements": {"summary": "Against measurements on chalcogenide films and glasses, this method's mean error, and its root-mean-square error in a change, were: density 3% low and 4% (32 cases, and 1 with no value); Young's modulus 14% low and 20% (32 cases); index 7% high and 11% (18 cases); dielectric constant κ 4% high and 24% (8 cases, and 2 with no value); Tauc gap 22% low and 29% (27 cases). Over amorphous materials of all sorts, they were 1% high and 2% for 50 bond lengths, and 1% high and 13% for 53 coordination numbers. Between like materials the Tauc gap did no better than predicting no change. There were too few cases to judge dielectric constant κ. No formation energy or thermal conductivity was compared.", "properties": {"density": {"bar": "met", "least_change_taken_as_resolved": "10%"}, "Young's modulus": {"bar": "missed, with an error in a change of 20%, against a bar of 13% and 44% for predicting no change", "least_change_taken_as_resolved": "22%"}, "refractive index": {"bar": "missed, with an error in a change of 11%, against a bar of 3.5% and 22% for predicting no change", "least_change_taken_as_resolved": "13%"}, "mean bond length": {"bar": "missed, with an error in a change of 2.7% among films, against a bar of 2% and 22% for predicting no change", "least_change_taken_as_resolved": "4%"}, "mean coordination number": {"bar": "missed, with an error in a change of 13% (15% among films), against a bar of 10% and 69% for predicting no change", "least_change_taken_as_resolved": "17%"}}, "failed": {"Tauc gap, between like materials": "an error in a change of 29%, against a bar of 9% and 24% for predicting no change"}}, "atoms_in_the_cell": {"As": 24, "Ga": 24, "Ge": 20, "Se": 31}, "density_g_per_cm3": 4.836, "youngs_modulus_gpa": 45.469, "mean_coordination": 3.434, "mean_bond_length_angstrom": 2.465, "formation_energy_ev_per_atom": -0.235, "refractive_index": 3.511, "tauc_gap_ev": 0.923, "bulk_modulus_gpa": 30.409, "shear_modulus_gpa": 18.176, "hse06_gap_between_levels_at_gamma_ev": 0.974, "failures": ["It gave no response to a field. Its ε∞ was very uneven or far too large, as a level in the gap can make it, and is left out."], "structure_from_the_learned_potential": {"cubic_cell_side_angstrom": 13.555, "positions_angstrom": {"As": [[5.492, 7.421, 8.801], [8.525, 2.674, 5.166], [1.284, 2.688, 6.228], [10.1, 4.051, 1.749], [11.317, 1.694, 7.871], [0.304, 13.209, 0.135], [0.322, 11.559, 5.345], [11.981, 4.813, 5.116], [11.372, 11.809, 2.143], [8.524, 13.428, 2.131], [10.403, 8.049, 3.681], [2.386, 0.064, 12.429], [1.281, 11.669, 1.865], [11.591, 8.789, 5.671], [2.651, 10.005, 0.734], [13.186, 11.297, 12.351], [5.214, 7.574, 6.38], [7.352, 11.293, 2.437], [12.663, 5.718, 8.63], [9.65, 9.454, 0.28], [12.918, 8.618, 9.673], [1.975, 12.757, 3.973], [7.277, 13.54, 12.572], [0.904, 4.901, 5.265]], "Ga": [[3.597, 3.284, 7.208], [13.301, 7.685, 11.884], [1.113, 6.292, 7.349], [3.538, 11.406, 12.484], [2.146, 4.358, 10.75], [8.338, 7.371, 4.778], [8.423, 7.593, 12.775], [0.96, 1.459, 3.852], [7.789, 2.546, 7.572], [5.867, 11.129, 4.422], [3.503, 9.239, 6.003], [5.205, 2.584, 10.184], [9.179, 2.555, 10.978], [3.342, 1.876, 0.338], [13.429, 5.06, 0.003], [1.786, 0.761, 10.161], [1.888, 5.03, 2.905], [8.767, 12.271, 9.501], [11.744, 12.585, 4.431], [7.18, 10.088, 0.276], [7.851, 7.951, 8.489], [0.701, 10.607, 10.15], [4.804, 9.789, 9.099], [4.92, 5.8, 4.597]], "Ge": [[10.836, 9.646, 10.353], [9.496, 12.959, 11.719], [9.607, 10.229, 2.618], [5.996, 11.521, 12.335], [9.549, 5.533, 13.415], [11.326, 6.564, 6.737], [7.007, 1.571, 1.011], [7.775, 3.729, 2.837], [2.024, 12.759, 6.923], [13.186, 3.289, 8.04], [10.749, 10.996, 12.4], [0.383, 9.054, 4.602], [0.294, 9.335, 0.107], [11.31, 5.788, 2.951], [6.9, 9.166, 5.478], [7.143, 1.316, 10.583], [8.193, 0.305, 4.498], [10.951, 2.544, 5.568], [13.023, 10.017, 2.339], [1.703, 2.817, 1.915]], "Se": [[0.345, 2.749, 10.372], [4.093, 11.248, 7.288], [1.523, 8.631, 7.236], [6.004, 13.374, 5.242], [7.243, 0.248, 8.381], [10.719, 11.23, 8.616], [2.938, 5.237, 8.618], [11.662, 5.728, 12.096], [13.461, 6.424, 2.016], [1.677, 6.162, 12.287], [4.495, 3.472, 4.976], [8.224, 9.914, 7.252], [9.828, 3.406, 8.72], [6.053, 3.996, 8.354], [12.0, 1.413, 3.739], [13.31, 2.818, 0.52], [3.7, 1.279, 8.739], [6.226, 7.918, 13.501], [2.938, 9.789, 10.737], [0.472, 12.702, 8.914], [8.926, 6.158, 6.871], [3.384, 6.804, 3.082], [9.349, 7.686, 10.408], [10.921, 1.271, 11.945], [7.013, 6.042, 3.268], [9.749, 12.559, 5.761], [8.066, 4.358, 12.008], [6.839, 10.711, 10.233], [3.848, 10.008, 3.78], [4.883, 0.666, 1.677], [4.067, 3.601, 12.061]]}}, "structure_relaxed_by_dft": {"cubic_cell_side_angstrom": 13.628, "positions_angstrom": {"As": [[5.531, 7.518, 8.738], [8.584, 2.723, 5.268], [1.301, 2.651, 6.292], [10.201, 3.902, 1.633], [11.381, 1.64, 8.063], [0.261, 13.272, 0.094], [0.282, 11.61, 5.378], [12.044, 4.707, 5.142], [11.386, 11.922, 2.156], [8.579, 0.025, 2.17], [10.514, 8.041, 3.501], [2.385, 0.034, 12.52], [1.254, 11.756, 1.853], [11.681, 8.763, 5.544], [2.603, 10.044, 0.751], [13.218, 11.339, 12.386], [5.241, 7.645, 6.329], [7.366, 11.542, 2.376], [12.713, 5.729, 8.614], [9.784, 9.516, 0.351], [12.989, 8.65, 9.734], [1.928, 12.825, 4.009], [7.306, 13.607, 12.719], [0.91, 4.852, 5.328]], "Ga": [[3.645, 3.29, 7.3], [13.351, 7.721, 11.955], [1.131, 6.295, 7.397], [3.566, 11.436, 12.575], [2.14, 4.411, 10.817], [8.465, 7.427, 4.678], [8.541, 7.668, 12.93], [0.915, 1.457, 3.894], [7.857, 2.522, 7.656], [5.948, 11.205, 4.395], [3.469, 9.254, 5.915], [5.222, 2.572, 10.295], [9.188, 2.609, 11.061], [3.341, 1.901, 0.321], [13.515, 5.125, 0.034], [1.78, 0.774, 10.252], [1.849, 5.031, 2.956], [8.875, 12.343, 9.564], [11.748, 12.625, 4.482], [7.303, 10.184, 0.276], [7.924, 8.025, 8.47], [0.697, 10.673, 10.199], [4.836, 9.892, 9.081], [4.987, 5.773, 4.632]], "Ge": [[10.875, 9.671, 10.399], [9.519, 13.035, 11.813], [9.571, 10.358, 2.726], [6.045, 11.552, 12.4], [9.601, 5.544, 13.519], [11.426, 6.558, 6.654], [7.082, 1.756, 1.068], [7.935, 3.679, 2.862], [2.001, 12.816, 6.965], [13.259, 3.251, 8.124], [10.773, 11.053, 12.442], [0.418, 9.116, 4.535], [0.251, 9.398, 0.099], [11.323, 5.667, 2.971], [6.987, 9.203, 5.407], [7.178, 1.318, 10.72], [8.207, 0.377, 4.556], [11.024, 2.467, 5.73], [13.054, 10.133, 2.343], [1.707, 2.814, 1.934]], "Se": [[0.356, 2.782, 10.479], [4.054, 11.291, 7.249], [1.552, 8.628, 7.293], [6.019, 13.451, 5.28], [7.297, 0.239, 8.486], [10.768, 11.227, 8.629], [2.973, 5.252, 8.682], [11.731, 5.765, 12.184], [13.535, 6.414, 2.087], [1.688, 6.234, 12.344], [4.522, 3.462, 5.065], [8.21, 10.006, 7.236], [9.887, 3.402, 8.807], [6.083, 3.961, 8.449], [12.029, 1.391, 3.815], [13.417, 2.848, 0.48], [3.725, 1.258, 8.84], [6.34, 7.996, 0.062], [2.963, 9.884, 10.749], [0.448, 12.801, 8.97], [9.004, 6.239, 6.835], [3.435, 6.741, 3.092], [9.382, 7.733, 10.459], [10.928, 1.305, 12.042], [7.087, 5.969, 3.272], [9.759, 12.684, 5.826], [8.115, 4.511, 11.974], [6.857, 10.8, 10.253], [3.908, 10.139, 3.726], [4.94, 0.88, 1.724], [4.056, 3.63, 12.136]]}}, "run_times": ["melt and quench on a learned NEP in LAMMPS, and an anneal on PET-MAD-S 1.6, 6 runs (99 to 101 atoms): 1,168 to 1,708 s each on 4 vCPUs (AMD EPYC).", "r²SCAN+rVV10 relaxation in VASP, 6 runs (99 to 101 atoms): 306 to 936 s each on 16 vCPUs (AMD EPYC, Intel Xeon).", "r²SCAN response to a field in VASP, with no result: 5,063 s on 16 vCPUs (AMD EPYC).", "r²SCAN+rVV10 elastic constants in VASP, 6 runs (99 to 101 atoms): 746 to 939 s each on 16 vCPUs (AMD EPYC).", "HSE06 levels in VASP, 4 runs (99 to 101 atoms): 155 to 285 s each on 16 vCPUs (AMD EPYC).", "r²SCAN optical spectrum in VASP, 4 runs (99 to 101 atoms): 325 to 504 s each on 16 vCPUs (AMD EPYC).", "r²SCAN response to a field in VASP, 3 runs (99 to 101 atoms): 1,514 to 2,181 s each on 16 vCPUs (AMD EPYC).", "r²SCAN+rVV10 force constants in VASP, 3 runs (99 to 101 atoms): 582 to 808 s each on 16 vCPUs (AMD EPYC)."]}